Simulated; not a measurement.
{"formula": "Ni6Sn2Si", "space_group": "P-62m", "property": "band gap", "method": {"name": "HSE06, without phonons or spin–orbit coupling", "program": "dft", "known_error": "In our tests HSE06 closed several narrow gaps, of up to 0.3 eV, and an optical one of 0.75 eV. A zero can also be false where the real crystal has a lower symmetry."}, "values": {"band_gap_eV": 0.0, "band_gap_with_spin_orbit_eV": null}, "structure": {"cell": {"a": 6.484, "c": 3.251}, "sites": [["Ni", "3f", 0.2393, 0, 0], ["Ni", "3g", 0.6389, 0, 0.5], ["Sn", "2c", "1/3", "2/3", 0], ["Si", "1b", 0, 0, 0.5]], "relaxed_in": "r²SCAN", "starting_structure": "a calculated one from the Open Quantum Materials Database"}, "ground_state": {"method": "r²SCAN", "program": "dft", "energy_above_hull_meV_per_atom": 86, "band_gap_eV": 0.0, "band_gap_with_spin_orbit_eV": 0.0, "magnetic_order": "none"}, "notes_on_the_results": {"notes": ["HSE06 with spin–orbit coupling wasn't run, since so plain a metal would have no gap with it either."]}, "run_times": {"this_property": ["HSE06 single point with band energies (9 atoms, 200 k-points, bands at 4 k-points): 66 s on 16 vCPUs (AMD EPYC)."]}}